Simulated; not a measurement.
{"formula": "ZrTi2Ni4As4", "space_group": "Pm", "property": "plasma frequency and Fermi velocity", "method": {"name": "r²SCAN", "program": "The DFT code and BoltzTraP2 26.3.1", "known_error": "In our tests on 28 metals, its plasma frequencies missed the measured ones by 13% in the median and were mostly too high, most of all in the magnets Fe and FeSn, at 1.7 and 2.6 times the measured."}, "notes": ["BoltzTraP2 interpolated the bands from 910 irreducible k-points. The sums over the Fermi surface are at 300 K, without spin–orbit coupling. The plasma frequency is Drude's, unscreened. All electrons are taken to have one mean free path λ, which isn't calculated. Correlations that make electrons heavier are left out."], "caution": "Some of these results are doubtful; see the notes after them.", "structure": {"cell": {"a": 6.268, "b": 3.711, "c": 7.095, "beta": 90.29}, "sites": [["Zr", "1a", 0, 0, 0], ["Ti", "1a", 0.4951, 0, 0.1359], ["Ti", "1b", 0.9387, 0.5, 0.6247], ["Ni", "1a", 0.0884, 0, 0.3772], ["Ni", "1a", 0.605, 0, 0.7525], ["Ni", "1b", 0.3193, 0.5, 0.8737], ["Ni", "1b", 0.835, 0.5, 0.2586], ["As", "1a", 0.235, 0, 0.6778], ["As", "1a", 0.7037, 0, 0.4374], ["As", "1b", 0.2273, 0.5, 0.215], ["As", "1b", 0.6951, 0.5, 0.9367]], "relaxed_in": "r²SCAN", "starting_structure": "a calculated one from the Open Quantum Materials Database"}, "values": {"plasma_frequency_eV": 1.05, "rms_fermi_velocity_1e5_m_per_s": 1.9, "resistivity_times_mean_free_path_1e-16_ohm_m2": 89.5, "lowest_plasma_frequency_eV": 0.83, "highest_plasma_frequency_eV": 1.21, "resistivity_times_mean_free_path_along_best_axis_1e-16_ohm_m2": 64.1, "resistivity_times_mean_free_path_along_worst_axis_1e-16_ohm_m2": 142}, "ground_state": {"method": "r²SCAN", "program": "dft", "energy_above_hull_meV_per_atom": 25, "magnetic_order": "none"}, "notes_on_the_results": {"notes": ["The plasma frequency is 1.21 eV along b, 1.07 at 15° from [101] and 0.83 at 22° from [10−1], with a root mean square of 1.05. On their own k-mesh, these sums have 0.17 states per eV and atom at the Fermi level.", "The resistivity times λ is 64.1 × 10⁻¹⁶ Ω m² along b, 92.2 at 14° from [101] and 142 at 21° from [10−1], with a harmonic mean of 89.5.", "In this method it has few carriers, whose number rests on a slight overlap of the bands, so these figures are only rough."]}, "run_times": {"this_property": ["r²SCAN single point with band energies, 5 runs (11 atoms, 280 k-points): from 21 s (bands at 130 k-points) to 46 s (bands at 910 k-points) on 16 vCPUs (AMD EPYC), summing to 2.9 min.", "BoltzTraP2, band interpolation and Boltzmann transport, 3 runs (11 atoms): from 2 s (4 bands, 130 irreducible k-points) to 6 s (5 bands, 910 irreducible k-points) on 4 vCPUs (AMD EPYC), summing to 11 s.", "Together these used 47 vCPU-minutes."]}}